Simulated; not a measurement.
{"formula": "Cs2NbCl4F2", "space_group": "C2/m", "property": "effective masses", "method": {"name": "r²SCAN+rVV10 without spin–orbit coupling or phonons, as the bare bands' conductivity masses, averaged over each edge's carriers at 300 K", "program": "The DFT code and BoltzTraP2 26.3.1"}, "notes": ["A carrier's mass is the harmonic mean over directions.", "The distance to the next band is the least at one k-point, among the states within 0.1 eV of the edge.", "The moments are held in their order, which a real crystal may have lost at 300 K. Another order, even of nearly the same energy, can halve or double a heavy mass.", "Values are capped at 50 mₑ. A heavier mass is only rough, and the interpolation's noise can make it far too light.", "The remaining notes are on the crystal's structure and ground state.", "Without a U, the gap in r²SCAN+rVV10 of a compound with moments on an open d shell can be several times too narrow.", "r²SCAN+rVV10 can choose the wrong magnetic order, or give one to a crystal that really has none."], "caution": "Some of these results are doubtful; see the notes after them.", "structure": {"cell": {"a": 9.601, "b": 10.309, "c": 7.083, "beta": 133.18}, "sites": [["Cs", "4g", 0, 0.2207, 0], ["Nb", "2c", 0, 0, 0.5], ["Cl", "4h", 0, 0.2387, 0.5], ["Cl", "4i", 0.2763, 0, 0.9703], ["F", "4i", 0.1618, 0, 0.4327]], "relaxed_in": "r²SCAN+rVV10", "starting_structure": "a calculated one, made by putting other elements into a structure from the Materials Project or the Crystallography Open Database and relaxing it with the learned potential PET-OMat"}, "values": {"electron_mass_mₑ": 24, "electron_masses_by_direction_mₑ": {"along b": 15, "along a": 17, "normal to the ab plane": "over 50"}, "electron_density_of_states_mass_mₑ": 12, "effective_density_of_conduction_states_at_300_K_per_cm3": 9.9e+20, "distance_to_the_next_conduction_band_of_its_spin_eV": 0.01, "hole_mass_mₑ": "over 50", "hole_masses_by_direction_mₑ": {"along b": 33, "along a": 46, "normal to the ab plane": "over 50"}, "hole_density_of_states_mass_mₑ": 13, "effective_density_of_valence_states_at_300_K_per_cm3": 1.2e+21, "distance_to_the_next_valence_band_of_its_spin_eV": 2.38}, "ground_state": {"method": "r²SCAN+rVV10", "program": "dft", "energy_above_hull_meV_per_atom": 0, "magnetic_order": "antiferromagnetic"}, "notes_on_the_results": {"notes": ["Electrons: 15.2 mₑ along b, 17.3 along a and 1300 normal to the ab plane, with a harmonic mean of 24.1. Their density-of-states mass, with all bands and valleys, is 11.6 mₑ. At the edge's own wavevector, the next band of its spin lies 0.08 eV higher. Among the states within 0.1 eV of the edge, that vertical distance falls to about 0.01 eV.", "Holes: 33.1 mₑ along b, 45.7 along a and 160 normal to the ab plane, with a harmonic mean of 51. Their density-of-states mass, with all bands and valleys, is 13.2 mₑ. At the edge's own wavevector, the next band of its spin lies 2.59 eV lower. Among the states within 0.1 eV of the edge, that vertical distance falls to about 2.38 eV.", "The gap of these bands, 1.28 eV, is well under HSE06's, 2.56, so their edges may be other states than the real ones, or have other shapes.", "The magnetic cell is twice as large as the crystal's primitive cell. That folds the bands, so the next band can be the same one, brought from another wavevector."], "on_the_method": {"known_error": "We have no test on magnets or on bands as narrow as its electrons' and holes', whose masses depend strongly on the functional, and whose real carriers often hop as small polarons."}}, "run_times": {"this_property": ["r²SCAN+rVV10 single point with band energies, 4 runs (18 atoms, 72 k-points, spin-polarised): from 31 s (bands at 33 k-points) to 2.6 min (bands at 320 k-points) on 16 vCPUs, summing to 4.6 min.", "BoltzTraP2, band interpolation and Boltzmann transport (18 atoms, 8 bands, 69 irreducible k-points): 3 s on 4 vCPUs (AMD EPYC).", "Together these used 74 vCPU-minutes."]}}